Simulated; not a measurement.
{"formula": "K2Ca(CO3)2", "space_group": "R-3m", "property": "the elastic constants, and the bulk, shear and Young's moduli", "method": {"name": "small strains, starting from the crystal as relaxed in AM05", "program": "VASP 6.6.1", "run_in": "AM05", "as_run": ["VASP strained the relaxed crystal, in AM05."], "by_quantity": ["bulk modulus: AM05, Hill's mean"], "in_general": "The cell is strained slightly along each independent direction, its atoms are relaxed, and the elastic constants are read from the stresses, in the ground state's own method and magnetic order. The moduli are Hill's means for a dense polycrystal at 0 K. They say how a perfect crystal gives at first, and nothing of when it yields or breaks. Our DFT code, VASP or ABINIT gives the forces and stresses, and our own scripts fit the constants to them. Outside our DFT code they also relax the atoms, and they correct VASP's stress for its cutoff."}, "notes": ["VASP strained the relaxed crystal, in AM05."], "caution": "Some of these results are doubtful; see the notes after them.", "values": {"bulk_modulus_in_GPa": 40, "shear_modulus_in_GPa": 22, "Young's_modulus_in_GPa": 55}, "structure": {"cell": {"a": 5.394, "c": 18.343}, "sites": [["K", "6c", 0, 0, 0.21], ["Ca", "3a", 0, 0, 0], ["C", "6c", 0, 0, 0.4112], ["O", "18h", 0.1384, 0.8616, 0.5883]], "relaxed_in": "AM05", "starting_structure": "a measured one from the Crystallography Open Database"}, "notes_on_the_results": {"notes": ["Elastic constants in GPa (atoms relaxed under strains of about 1%, x along a and y in the plane of a and b): C₁₁ = 108, C₁₂ = 31.0, C₁₃ = 20.7, C₃₃ = 43.0, C₄₄ = 12.9, C₁₄ = −6.7.", "A polycrystal, by Hill's mean: bulk modulus 40.4 GPa, shear modulus 21.5 GPa, Young's modulus 54.8 GPa, Poisson's ratio 0.27. The crystal is so anisotropic that the mean is only a rough guide, since Reuss's and Voigt's bounds put the shear modulus between 17.8 and 25.2 GPa."]}, "run_times": {"this_calculation": ["The learned potential PET-OMat, finite-difference Hessian to precondition DFT's relaxation, 5 runs (11 atoms): 11 to 13 s each on 4 vCPUs (AMD EPYC), summing to 58 s.", "VASP, AM05 relaxation in a fixed cell for the elastic constants, 5 runs (11 atoms, 162 k-points): from 1.8 min to 3.8 min (both of those: 3 steps) on 16 vCPUs, summing to 13 min.", "Together these used 3.5 vCPU-hours."]}}